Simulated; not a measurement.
{"series": "Sc(Me-amd)(Cp)* → Sc(Cp)* + Me-amd* (Me-amd is N,N'-dimethylacetamidinate, C4H9N2) (Cp is cyclopentadienyl, C5H5), on the clean faces of conductors", "what_changes": "the face", "about": "These values are gathered from the members' own records, and the series may have further members that aren't given here. A pair of members is compared in the methods that have both. The methods disagree on it if two put it in opposite orders, each by more than any stated margin, and it's otherwise too close to tell if one is within that margin. Signs are counted likewise. A percentage is null where the mean size is within the margin. Agreement between methods doesn't show that they're right.", "quantities": [{"quantity": "the reaction's energy, in eV", "methods_and_checks": ["Plane-wave PAW DFT. rev-vdW-DF2 made the structures and vibrations, from starts that learned potentials proposed, and r²SCAN+rVV10, optB88-vdW and RPBE are single points on those structures. optB88-vdW is close kin to rev-vdW-DF2, so their agreement shows little, and RPBE has no dispersion, so it binds large fragments too weakly. A star marks what is adsorbed. Each fragment is alone in its cell on a clean face, where a film that grows is crowded and rough. Energies are electronic, with no zero-point energy unless they say so. Against 9 binding energies of H, O and small molecules on Ru, Rh and Ir, derived from measurements, the mean absolute error was 0.33 eV (29% of the mean size) in rev-vdW-DF2, 0.49 (43%) in r²SCAN+rVV10, 0.33 (29%) in optB88-vdW and 0.29 (25%) in RPBE. In rev-vdW-DF2, all of them were too strong. RPBE's error is mostly that of NH₃ and two alkanes, which it binds too weakly or not at all. In rev-vdW-DF2, 7 differences between them of over 0.2 eV (0.61 on average) were 25% off, and 100% had the right sign. So rev-vdW-DF2 missed our pass mark (0.2 eV and 25%, with differences under 50% off and 85% right in sign). Trends between faces are barely tested. No measured case had a halogen, a precursor or a large ligand, or was on Mo or a compound. In all 26 whole reactions that were checked against tabulated enthalpies (of metal halides, carbonyls and RuO₄), all four methods put the way from the gaseous precursor to the film too far uphill, by a mean 1.6 to 1.9 eV a molecule (47% to 57% of the mean size). Their spread doesn't show this error, and how it's shared among the steps is unknown."], "members": [{"member": "Al₃Sc(111)", "rev-vdW-DF2": 0.58, "r²SCAN+rVV10": 0.53, "optB88-vdW": 0.62, "RPBE": 0.85}, {"member": "ScSi(010)", "rev-vdW-DF2": 1.4, "r²SCAN+rVV10": 1.28, "optB88-vdW": 1.4, "RPBE": 0.91}], "agreement": {"margin": 0.05, "all methods but RPBE": {"on_each_member's_sign": {"agree": 2, "disagree": 0}, "on_each_pair's_order": {"agree": 1, "disagree": 0}}, "all methods": {"on_each_member's_sign": {"agree": 2, "disagree": 0}, "on_each_pair's_order": {"agree": 1, "disagree": 0}}, "r²SCAN+rVV10 against rev-vdW-DF2": {"on_each_member's_sign": {"agree": 2, "disagree": 0}, "on_each_pair's_order": {"agree": 1, "disagree": 0}, "mean_difference": -0.085, "mean_absolute_difference_as_percent_of_the_mean_size": 8.6, "mean_absolute_difference_in_changes_between_members_as_percent_of_their_mean_size": 8.5}, "optB88-vdW against rev-vdW-DF2": {"on_each_member's_sign": {"agree": 2, "disagree": 0}, "on_each_pair's_order": {"agree": 1, "disagree": 0}, "mean_difference": 0.02, "mean_absolute_difference_as_percent_of_the_mean_size": 2.0, "mean_absolute_difference_in_changes_between_members_as_percent_of_their_mean_size": 4.9}, "RPBE against rev-vdW-DF2": {"on_each_member's_sign": {"agree": 2, "disagree": 0}, "on_each_pair's_order": {"agree": 1, "disagree": 0}, "mean_difference": -0.11, "mean_absolute_difference_as_percent_of_the_mean_size": 38.4, "mean_absolute_difference_in_changes_between_members_as_percent_of_their_mean_size": 92.7}}}, {"quantity": "the barrier, as the rise from the reactants to the highest of them, the top and the products, in eV", "methods_and_checks": ["Plane-wave PAW DFT. rev-vdW-DF2 made the structures and vibrations, from starts that learned potentials proposed, and r²SCAN+rVV10, optB88-vdW and RPBE are single points on those structures. optB88-vdW is close kin to rev-vdW-DF2, so their agreement shows little, and RPBE has no dispersion, so it binds large fragments too weakly. A star marks what is adsorbed. Each fragment is alone in its cell on a clean face, where a film that grows is crowded and rough. Energies are electronic, with no zero-point energy unless they say so. Against 15 barriers of small molecules on Ru, Rh, Ir and NiAl, derived from measurements (three are those of functionals that match molecular beams, one of them RPBE), the mean absolute error was 0.41 eV (46% of the mean size) in rev-vdW-DF2, 0.50 (55%) in r²SCAN+rVV10, 0.35 (39%) in optB88-vdW and 0.16 (18%) in RPBE. On average rev-vdW-DF2 put the 7 from the gas 0.56 eV (77%) too low, the 5 splittings on the surface 0.29 eV (31%) too low and the 3 recombinations 0.28 eV (22%) too high. In rev-vdW-DF2, 29 differences between them of over 0.2 eV (0.87 on average) were 58% off, and 86% had the right sign. So rev-vdW-DF2 missed our pass mark (0.2 eV and 25%, with differences under 50% off and 85% right in sign). RPBE met it. Trends between faces are barely tested. No measured case had a halogen, a precursor or a large ligand, or was on Mo or a silicide. In all 26 whole reactions that were checked against tabulated enthalpies (of metal halides, carbonyls and RuO₄), all four methods put the way from the gaseous precursor to the film too far uphill, by a mean 1.6 to 1.9 eV a molecule (47% to 57% of the mean size). Their spread doesn't show this error, and how it's shared among the steps is unknown."], "members": [{"member": "Al₃Sc(111)", "note": "On the lowest proposed path DFT found no saddle, and its products relaxed straight back to the reactants. The path may rise further, so the barrier is a lower bound for it.", "r²SCAN+rVV10": 0.62, "RPBE": 0.85}, {"member": "ScSi(010)", "r²SCAN+rVV10": 1.85, "optB88-vdW": 1.93, "RPBE": 1.54}]}]}